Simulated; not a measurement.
{"film": "amorphous In–Ga–Zn oxide (In:Ga:Zn = 2:1:3)", "defect": "one added H", "series": "Added H atoms in amorphous In–Ga–Zn oxide (In:Ga:Zn = 2:1:3), from site to site", "method": "Plane-wave PAW DFT in our DFT code, at the one k-point (¼, ¼, ¼) and at the film's own fixed lattice. r²SCAN found the structures, with the middle of a smooth cutoff at 330 eV in the searches and then at 540 eV. HSE06, DD-PBE0 and HISS are single points at those structures, at 510 eV. DD-PBE0 has 1/ε∞ = 0.26 of exact exchange, by the film's calculated ε∞, and HISS is a double range-separated hybrid. An even number of electrons was relaxed without spin, and then tested for a lower magnetic state in r²SCAN, but in the hybrids only at saddles with a narrow gap. \"HSE06, relaxed\" is no single point, but has each structure converged again in HSE06. At each charge DFT relaxed starting structures about the site, and for a full shell that stayed there a learned potential proposed more. The lowest form at the site was taken, which needn't be the lowest in the cell. Where hops were searched, it then settled, step by step, into any lower minimum that it reaches with its electrons kept, either over less than 0.2 eV or, if that minimum is no hop away, by a way no higher than its lowest hop. Values are for the settled form unless they say otherwise. H was searched throughout one sphere, of radius 3.5 Å about an O, so its forms lie at different places. At +1 it's a hydroxyl. At −1 it was searched as H⁻ on metal, and separately as a hydroxyl beside two electrons that metals trap within 4.2 Å of the H, and a level takes the lower of those in each method unless it says otherwise. That second search mostly began by drawing two metals together as the O between them made way. It had no learned potential, hops or settling, so how fast its form arises is unknown, and charge 0 wasn't started from it. A hop moves an O or H by over 1.5 Å to another site, or changes what an H is bonded to. It keeps any trapped electrons at every minimum and saddle on its way, and in r²SCAN has a barrier back of at least 0.15 eV. Its barrier is r²SCAN's highest saddle over the start, with no zero-point energy or correction for images. Where it has several, those within 0.1 eV of that one were tested too, and some lower ones, as where its prefactor is large. Its rate adds the waiting time over any of them that lengthens the wait by a quarter or more in some method. An untested one may still be the slowest. A rate is along that one way, and counts no time in any minimum but the start. A hop's end may fall further. A single hop may be undone, so these aren't the activation energies of diffusion. Climbing-image nudged elastic bands (NEBs) ran towards the likeliest neighbouring minima. A saddle was sought at each hump, and any that converged was relaxed down both sides, until saddles, or NEBs with no hump, joined the two ends, or a few rounds had run. The lowest hops found are given, with each sort of end in turn. Rates are from harmonic transition-state theory with quantum modes and no thermal expansion, times Skodje and Truhlar's tunnelling factor for a parabolic barrier. A prefactor is one saddle's rate divided by exp(−barrier/kT), so it includes the zero-point energy, which the barrier leaves out. Every method's rate has r²SCAN's prefactor, in which any other mode within 15 cm⁻¹ of zero counts as 15. The modes are the whole cell's, at the lower cutoff. Structures and charges are r²SCAN's. In, Ga and Zn count as bonded to O within 2.65, 2.35 and 2.5 Å, and to H within 2.45, 2.2 and 2.25. A bond to O is broken or made if it passes that by 0.15 Å on both sides. Coordinates are in Å from the O, the vacant site, the H or the middle of two H.", "film's_making": "The film is modelled by 7 cubic, periodic and stoichiometric cells of 162 atoms, with no surface and no hydrogen of their own. A learned potential cooled each from a melt, at 10 K/ps from 1,900 to 700 K, at no pressure. 3 more of this film's cells were dropped for beginning to crystallise. r²SCAN relaxed the cells to zero pressure, though a cube keeps a shear stress of about 1 GPa, and aged them: it put a vacancy (neutral, and +2) or a proton at each O, or a hydride beside each metal atom, relaxed, undid that and relaxed again, and kept any form that was over 0.04 eV lower with no O–O or metal–metal bond. A wider search can still find lower ones. A sputtered or ALD film isn't made so, and its structure may differ.", "known_errors": "At 34 sites r²SCAN's search was repeated with twice the effort and another seed. Of their 50 lowest barriers, 37 stayed within 0.05 eV. The rest moved by a median of 24%, and three several-fold, mostly as the defect began in another form. At the full cutoff and with opposite finite differences, 12 hops' r²SCAN prefactors moved by 0.08 of a decade (root mean square; 20%), but the harmonic approximation itself wasn't tested. Converged again in cells eight times as large, in r²SCAN at the lower cutoff, 61 barriers moved by 0.10 eV (root mean square; 12% of their mean), and most where the defect rearranges the film widely. Nine more had saddles whose filled level lay over r²SCAN's conduction edge or within 0.3 eV of it, and at least four of those ionised. Even with their electrons kept at the defect, the nine fell by 25% on average (17% in HSE06 at those structures), and two by over 75%. At the same structures, 31 r²SCAN barriers differed in VASP by 0.05 eV (root mean square; 6%). Against the RPA at the same structures, 36 barriers of defects with H were on average 12% lower in r²SCAN, and 7 to 8% in HSE06 and DD-PBE0, while HISS's scattered by 12%. For 24 of bare vacancies, the root mean square difference was 5% in HSE06 and DD-PBE0, 10% in r²SCAN and 14% in HISS. ", "lab_check": "We found no measurement of single hops in a film, or of H⁻'s, so only H⁺'s long-range diffusion was tested. For H⁺ in crystalline In₂O₃, HSE06's diffusivity at 450 °C was 6 times the measured one, within our bar of 30 times, but its activation energy was 44% (0.21 eV) too high, which misses our bar of 25%. In amorphous InGaZnO₄, HSE06's diffusivity (a geometric mean of eight cells) was off from four measured ones by a factor of 12 (from the logarithms' root mean square), within the bar of 30, being about 12 times too low at 100 °C and 19 times too high at 400. Its activation energy was 54% (0.44 eV) over the slope through those four, which misses the bar of 25%, and the other methods' were 46 to 68% over. The search was widened after the first comparison, in which HSE06 had a factor of 14 and 61%. The four are from one study, by way of a later paper's figure, of films rich in H whose ratio we took to be 1:1:1, and don't lie on one line: deuterium's slope up to 200 °C is 0.89 eV, and H's from 300 °C is 1.29. In crystalline ZnO, where we set no bar as measured slopes disagree, HSE06's diffusivity at 300 °C was about 85 times two measured ones, which traps may lower. Models of films' anneals and transistors' drift that were built on like calculations have missed their tests against measurements.", "cell": {"atoms": "In24 Ga12 Zn36 O90", "side_Å": 12.63, "film's_density_g/cm³": 6.06}, "site": "cell 2, site 127, an O that was chosen at random, apart from its cell's others", "charges": [{"charge": "+1", "start": {"hydrogen_is": "a hydroxyl", "hydrogen": [{"nearest_O_Å": 1.019, "next_O_Å": 1.54, "between_those_O_Å": 2.56, "nearest_O's_metals": "Zn at 2.03 Å (4 O), In at 2.16 Å (5 O), In at 2.41 Å (6 O)", "Bader_charge_e": 0.63}]}, "search": "15 relaxations at neighbouring places, 28 NEBs and 38 saddles, after pooling with another search in this cell", "hops": [{"hop": "the proton moves to another O", "saddles_on_the_way": 2, "H_moves_Å": [1.5], "film's_change": {"furthest_move": "In by 1.01 Å", "move_over_0.5_Å": "1 In, 3 Zn and 3 O", "bonds_broken": "3 In–O and 2 Zn–O", "bonds_made": "1 In–O and 3 Zn–O"}, "saddle": {"its_unstable_mode_moves_most": "H", "hydrogen": [{"nearest_O_Å": 1.125, "next_O_Å": 1.33, "between_those_O_Å": 2.45, "nearest_O's_metals": "Zn at 2.05 Å (4 O), In at 2.11 Å (5 O), In at 2.25 Å (6 O)", "Bader_charge_e": 0.63}], "atoms_within_3.5_Å_of_the_moving_H_xyz": "H 0.00 0.00 0.00; O 0.72 -0.85 -0.15; O -0.85 0.93 0.44; Zn 0.37 -1.21 1.84; O -0.81 0.85 -2.25; Zn -2.35 0.42 -0.92; In -0.40 2.57 -1.07; In 2.24 -0.66 -1.60; O -1.99 -1.86 -0.82; In -0.12 -2.86 -0.72; In -0.49 2.03 2.20; O -0.32 0.13 3.28; O -0.70 -2.78 1.65; O 1.58 2.77 -1.18", "imaginary_wavenumber_cm⁻¹": 395}, "end": {"hydrogen_is": "a hydroxyl", "hydrogen": [{"nearest_O_Å": 1.014, "next_O_Å": 1.63, "between_those_O_Å": 2.63, "nearest_O's_metals": "Zn at 2.10 Å (5 O), In at 2.11 Å (5 O), In at 2.21 Å (6 O)", "Bader_charge_e": 0.63}]}, "end_over_the_start_eV": {"r²SCAN": 0.26, "HSE06": 0.29, "DD-PBE0": 0.29, "HISS": 0.42, "HSE06, relaxed": 0.27}, "barrier_eV": {"r²SCAN": 0.47, "HSE06": 0.49, "DD-PBE0": 0.5, "HISS": 0.59, "HSE06, relaxed": 0.5}, "barrier's_range_across_methods": {"eV": 0.12, "percent_of_their_mean": 24}, "zero-point_change_eV": -0.13, "other_saddles_that_slow_it": [{"over_r²SCAN's_highest_eV": {"r²SCAN": -0.2, "HSE06": -0.2, "DD-PBE0": -0.21, "HISS": -0.3}, "imaginary_wavenumber_cm⁻¹": 72, "zero-point_change_eV": 0.01, "prefactor_THz": {"100 °C": 2.7, "250 °C": 3.0, "400 °C": 3.3}}], "rates": {"100 °C": {"prefactor_THz": 1500.0, "log10_of_the_rate_per_second": {"r²SCAN": 8.5, "HSE06": 8.2, "DD-PBE0": 8.2, "HISS": 7.1, "HSE06, relaxed": 8.1}, "range_in_decades": 1.4, "H's_rate_over_D's": 1.7}, "250 °C": {"prefactor_THz": 630.0, "log10_of_the_rate_per_second": {"r²SCAN": 9.8, "HSE06": 9.5, "DD-PBE0": 9.5, "HISS": 9.0, "HSE06, relaxed": 9.4}, "range_in_decades": 0.8, "H's_rate_over_D's": 1.2}, "400 °C": {"prefactor_THz": 420.0, "log10_of_the_rate_per_second": {"r²SCAN": 10.4, "HSE06": 10.3, "DD-PBE0": 10.3, "HISS": 9.9, "HSE06, relaxed": 10.2}, "range_in_decades": 0.5, "H's_rate_over_D's": 1.1}}, "notes": ["Its rates, and H's over D's (in r²SCAN), count the other saddle given too, while the barrier and the prefactor beside them are those of r²SCAN's highest alone. A height over it is from single points at both saddles, as the search left them, with spin tested only at a narrow gap. Relaxed HSE06 takes HSE06's."]}, {"hop": "the proton moves to another O", "saddles_on_the_way": 2, "H_moves_Å": [3.27], "film's_change": {"furthest_move": "Zn by 0.88 Å", "move_over_0.5_Å": "2 Zn and 5 O", "bonds_broken": "3 In–O and 1 Zn–O", "bonds_made": "1 In–O, 1 Ga–O and 2 Zn–O"}, "saddle": {"its_unstable_mode_moves_most": "H", "hydrogen": [{"nearest_O_Å": 1.217, "next_O_Å": 1.23, "between_those_O_Å": 2.4, "nearest_O's_metals": "Zn at 2.04 Å (5 O), In at 2.11 Å (5 O), In at 2.40 Å (6 O)", "Bader_charge_e": 0.61}], "atoms_within_3.5_Å_of_the_moving_H_xyz": "H 0.00 0.00 0.00; O 1.21 -0.08 0.08; O -1.15 -0.26 -0.32; Zn 0.65 -1.25 -1.50; O 0.11 1.62 -1.69; Zn 0.22 2.41 0.14; O -0.76 1.78 1.69; In -2.16 -0.81 1.40; In 2.13 0.83 1.74; Ga -2.50 0.74 -1.25; In 2.21 1.34 -1.57; O -0.75 -2.37 2.12; O -0.73 -1.35 -2.97; O 2.22 2.49 0.36; O 0.62 -3.22 -1.22", "imaginary_wavenumber_cm⁻¹": 912}, "end": {"hydrogen_is": "a hydroxyl", "hydrogen": [{"nearest_O_Å": 1.009, "next_O_Å": 1.5, "between_those_O_Å": 2.49, "nearest_O's_metals": "Ga at 1.94 Å (5 O), In at 2.11 Å (5 O), Zn at 2.48 Å (5 O)", "Bader_charge_e": 0.63}]}, "end_over_the_start_eV": {"r²SCAN": 0.31, "HSE06": 0.35, "DD-PBE0": 0.36, "HISS": 0.47, "HSE06, relaxed": 0.36}, "barrier_eV": {"r²SCAN": 0.73, "HSE06": 0.72, "DD-PBE0": 0.72, "HISS": 0.77, "HSE06, relaxed": 0.73}, "barrier's_range_across_methods": {"eV": 0.06, "percent_of_their_mean": 8}, "zero-point_change_eV": -0.12, "other_saddles_that_slow_it": [{"over_r²SCAN's_highest_eV": {"r²SCAN": -0.18, "HSE06": -0.14, "DD-PBE0": -0.15, "HISS": -0.16}, "imaginary_wavenumber_cm⁻¹": 292, "zero-point_change_eV": -0.03, "prefactor_THz": {"100 °C": 41.0, "250 °C": 45.0, "400 °C": 49.0}}], "rates": {"100 °C": {"prefactor_THz": 960.0, "log10_of_the_rate_per_second": {"r²SCAN": 5.1, "HSE06": 5.2, "DD-PBE0": 5.1, "HISS": 4.5, "HSE06, relaxed": 5.0}, "range_in_decades": 0.7, "H's_rate_over_D's": 3.7}, "250 °C": {"prefactor_THz": 320.0, "log10_of_the_rate_per_second": {"r²SCAN": 7.5, "HSE06": 7.5, "DD-PBE0": 7.4, "HISS": 7.0, "HSE06, relaxed": 7.4}, "range_in_decades": 0.5, "H's_rate_over_D's": 2.4}, "400 °C": {"prefactor_THz": 190.0, "log10_of_the_rate_per_second": {"r²SCAN": 8.8, "HSE06": 8.8, "DD-PBE0": 8.7, "HISS": 8.4, "HSE06, relaxed": 8.7}, "range_in_decades": 0.4, "H's_rate_over_D's": 1.9}}, "notes": ["Its rates, and H's over D's (in r²SCAN), count the other saddle given too, while the barrier and the prefactor beside them are those of r²SCAN's highest alone. A height over it is from single points at both saddles, as the search left them, with spin tested only at a narrow gap. Relaxed HSE06 takes HSE06's."]}, {"hop": "the proton moves to another O", "saddles_on_the_way": 1, "H_moves_Å": [1.67], "film's_change": {"furthest_move": "O by 0.80 Å", "move_over_0.5_Å": "6 O and 1 Zn", "bonds_broken": "3 In–O", "bonds_made": "1 In–O, 1 Ga–O and 1 Zn–O"}, "saddle": {"its_unstable_mode_moves_most": "H", "hydrogen": [{"nearest_O_Å": 1.204, "next_O_Å": 1.28, "between_those_O_Å": 2.47, "nearest_O's_metals": "In at 2.14 Å (5 O), Zn at 2.18 Å (6 O), Zn at 2.32 Å (5 O)", "Bader_charge_e": 0.59}], "atoms_within_3.5_Å_of_the_moving_H_xyz": "H 0.00 0.00 0.00; O 0.30 1.10 0.40; O -0.46 -1.03 -0.61; Zn -1.20 1.08 -1.19; Zn 1.57 -0.55 1.43; O 2.46 -0.81 -0.30; In -1.64 -1.98 0.90; O 0.25 -1.93 1.95; O 0.78 1.25 -2.38; In 1.25 -2.38 -1.03; O -2.85 1.34 -0.20; In 0.70 2.42 2.03; O -2.15 -0.64 2.39; O 0.91 0.62 3.14; In 2.76 0.57 -1.79; Ga -0.50 -0.64 3.39", "imaginary_wavenumber_cm⁻¹": 1090}, "end": {"hydrogen_is": "a hydroxyl", "hydrogen": [{"nearest_O_Å": 0.977, "next_O_Å": 2.1, "between_those_O_Å": 3.06, "nearest_O's_metals": "In at 2.25 Å (6 O), In at 2.25 Å (5 O)", "Bader_charge_e": 0.56}]}, "end_over_the_start_eV": {"r²SCAN": 0.47, "HSE06": 0.51, "DD-PBE0": 0.52, "HISS": 0.61, "HSE06, relaxed": 0.52}, "barrier_eV": {"r²SCAN": 0.93, "HSE06": 0.98, "DD-PBE0": 0.99, "HISS": 1.12, "HSE06, relaxed": 0.99}, "barrier's_range_across_methods": {"eV": 0.19, "percent_of_their_mean": 19}, "zero-point_change_eV": -0.15, "rates": {"100 °C": {"prefactor_THz": 3400.0, "log10_of_the_rate_per_second": {"r²SCAN": 3.0, "HSE06": 2.3, "DD-PBE0": 2.1, "HISS": 0.4, "HSE06, relaxed": 2.2}, "range_in_decades": 2.6, "H's_rate_over_D's": 5.0}, "250 °C": {"prefactor_THz": 820.0, "log10_of_the_rate_per_second": {"r²SCAN": 6.0, "HSE06": 5.4, "DD-PBE0": 5.3, "HISS": 4.1, "HSE06, relaxed": 5.4}, "range_in_decades": 1.9, "H's_rate_over_D's": 2.8}, "400 °C": {"prefactor_THz": 430.0, "log10_of_the_rate_per_second": {"r²SCAN": 7.7, "HSE06": 7.3, "DD-PBE0": 7.2, "HISS": 6.3, "HSE06, relaxed": 7.2}, "range_in_decades": 1.4, "H's_rate_over_D's": 2.2}}}]}, {"charge": "−1", "start": {"hydrogen_is": "H on metal", "hydrogen": [{"nearest_O_Å": 2.566, "its_metals": "Zn at 1.67 Å (3 O), In at 1.96 Å (4 O)", "Bader_charge_e": -0.47}]}, "search": "61 relaxations at neighbouring places, 28 NEBs and 33 saddles", "ionising": "It can give electrons to the conduction band, as it becomes a hydroxyl. In r²SCAN the lowest such way found has its top 1.16 eV over the start. That is only an upper bound, and has no rate, since the band lies well over its true edge at this k-point.", "hops": [{"hop": "H moves among the metals", "saddles_on_the_way": 1, "H_moves_Å": [2.51], "film's_change": {"furthest_move": "O by 1.39 Å", "move_over_0.5_Å": "2 O and 3 Zn", "bonds_broken": "1 Ga–O and 4 Zn–O", "bonds_made": "3 In–O and 3 Zn–O"}, "saddle": {"its_unstable_mode_moves_most": "O", "hydrogen": [{"nearest_O_Å": 2.435, "its_metals": "Zn at 1.60 Å (3 O), Zn at 1.79 Å (3 O)", "Bader_charge_e": -0.4}], "moving_O's_metals": "Zn at 1.88 Å (4 O), Zn at 1.91 Å (4 O), In at 2.10 Å (6 O)", "atoms_within_3.5_Å_of_the_moving_O_xyz": "O 0.00 0.00 0.00; Zn -1.13 0.09 -1.50; Zn 0.43 -1.86 0.04; In 0.16 1.44 1.53; Zn 1.63 1.80 -1.17; O -2.00 0.97 1.58; H 2.49 0.45 -1.17; Zn -2.35 -0.96 1.30; O 2.48 -1.54 0.23; O 0.27 2.95 -0.18; O -2.53 -1.33 -1.20; O -2.09 1.86 -1.47; O 0.62 -2.50 -1.84; Zn 3.14 0.30 0.49; O 0.16 -2.75 1.80; O 2.30 1.40 1.91; O 0.09 0.13 3.31; O -0.71 -0.39 -3.31; Ga -2.92 1.85 0.22", "imaginary_wavenumber_cm⁻¹": 93}, "end": {"hydrogen_is": "H on metal", "hydrogen": [{"nearest_O_Å": 2.249, "its_metals": "Zn at 1.55 Å (3 O), Zn at 1.89 Å (3 O)", "Bader_charge_e": -0.37}]}, "end_over_the_start_eV": {"r²SCAN": 0.58, "HSE06": 0.58, "DD-PBE0": 0.57, "HISS": 0.55, "HSE06, relaxed": 0.58}, "barrier_eV": {"r²SCAN": 0.84, "HSE06": 0.83, "DD-PBE0": 0.83, "HISS": 0.8, "HSE06, relaxed": 0.84}, "barrier's_range_across_methods": {"eV": 0.04, "percent_of_their_mean": 5}, "zero-point_change_eV": 0.02, "rates": {"100 °C": {"prefactor_THz": 9.6, "log10_of_the_rate_per_second": {"r²SCAN": 1.6, "HSE06": 1.7, "DD-PBE0": 1.8, "HISS": 2.2, "HSE06, relaxed": 1.6}, "range_in_decades": 0.6, "H's_rate_over_D's": 0.9}, "250 °C": {"prefactor_THz": 12.0, "log10_of_the_rate_per_second": {"r²SCAN": 4.9, "HSE06": 5.0, "DD-PBE0": 5.1, "HISS": 5.4, "HSE06, relaxed": 5.0}, "range_in_decades": 0.4, "H's_rate_over_D's": 0.9}, "400 °C": {"prefactor_THz": 13.0, "log10_of_the_rate_per_second": {"r²SCAN": 6.8, "HSE06": 6.9, "DD-PBE0": 6.9, "HISS": 7.1, "HSE06, relaxed": 6.8}, "range_in_decades": 0.3, "H's_rate_over_D's": 1.0}}}, {"hop": "from H on metal to a hydroxyl", "saddles_on_the_way": 2, "H_moves_Å": [1.71], "film's_change": {"furthest_move": "In by 0.94 Å", "move_over_0.5_Å": "2 In, 1 O and 1 Zn", "bonds_broken": "2 In–O and 2 Zn–O", "bonds_made": "1 In–O and 2 Zn–O"}, "saddle": {"its_unstable_mode_moves_most": "H", "hydrogen": [{"nearest_O_Å": 1.405, "next_O_Å": 2.6, "between_those_O_Å": 2.97, "nearest_O's_metals": "In at 2.05 Å (6 O), In at 2.19 Å (6 O), In at 2.20 Å (6 O)", "its_metals": "Zn at 1.86 Å (3 O), In at 2.16 Å (4 O)", "Bader_charge_e": -0.01}], "atoms_within_3.5_Å_of_the_moving_H_xyz": "H 0.00 0.00 0.00; O 0.40 -1.30 0.36; Zn 0.29 1.77 0.49; In -0.69 0.53 -1.98; O 0.84 0.91 2.29; O -1.91 -1.10 -1.46; In -1.46 -2.14 0.56; O 1.44 0.16 -2.32; In 1.88 -1.69 -1.21; In 1.54 -1.12 2.22; O -1.69 -0.77 2.50; O 1.94 2.43 -0.23; O 2.97 -1.06 0.61; O -1.08 3.14 0.77", "imaginary_wavenumber_cm⁻¹": 1332}, "end": {"hydrogen_is": "a hydroxyl", "hydrogen": [{"nearest_O_Å": 0.985, "next_O_Å": 2.34, "between_those_O_Å": 2.94, "nearest_O's_metals": "In at 2.10 Å (6 O), In at 2.26 Å (6 O), In at 2.27 Å (6 O)", "Bader_charge_e": 0.54}], "trapped_electrons": {"of_the_highest_filled_level": "In with 3 O has 20% (and gains 0.75 e), Zn with 4 O has 7% (and gains 0.13 e)", "closest_of_those_metals": "In–Zn at 2.87 Å, against 4.28 in the perfect film"}}, "end_over_the_start_eV": {"r²SCAN": 0.4, "HSE06": 0.38, "DD-PBE0": 0.42, "HISS": 0.61, "HSE06, relaxed": 0.36}, "barrier_eV": {"r²SCAN": 1.06, "HSE06": 1.15, "DD-PBE0": 1.18, "HISS": 1.4, "HSE06, relaxed": 1.11}, "barrier's_range_across_methods": {"eV": 0.34, "percent_of_their_mean": 29}, "zero-point_change_eV": -0.07, "rates": {"100 °C": {"prefactor_THz": 540.0, "log10_of_the_rate_per_second": {"HSE06": -0.7, "DD-PBE0": -1.2, "HISS": -4.2, "HSE06, relaxed": -0.2}, "range_in_decades": 4.0, "H's_rate_over_D's": 4.3}, "250 °C": {"prefactor_THz": 160.0, "log10_of_the_rate_per_second": {"HSE06": 3.2, "DD-PBE0": 2.9, "HISS": 0.7, "HSE06, relaxed": 3.5}, "range_in_decades": 2.9, "H's_rate_over_D's": 2.2}, "400 °C": {"prefactor_THz": 100.0, "log10_of_the_rate_per_second": {"HSE06": 5.4, "DD-PBE0": 5.2, "HISS": 3.5, "HSE06, relaxed": 5.7}, "range_in_decades": 2.2, "H's_rate_over_D's": 1.8}}, "notes": ["At the saddle, in r²SCAN, the highest filled level lies over the conduction edge or within 0.3 eV of it, so in a larger cell the band may take its electrons.", "At the end, in r²SCAN and HSE06, the highest filled level lies over the conduction edge or within 0.3 eV of it, so in a larger cell the band may take its electrons."]}], "notes": ["The search also has a saddle that r²SCAN converged from a structure to which HSE06 had carried a higher one."]}], "note_on_the_runs": "A run of rough relaxations has up to four, with the time of all and the steps of the longest.", "run_times": ["rough r²SCAN relaxations of a search, in our DFT code, 16 runs (163 atoms): 97 to 620 s each on 8 vCPUs (AMD EPYC, Intel Xeon).", "rough r²SCAN bands, with their saddles and descents, in our DFT code, 56 runs (163 atoms): 73 to 1,820 s each on 8 vCPUs (AMD EPYC, Intel Xeon).", "a rough r²SCAN saddle and its descents, in our DFT code, 3 runs (163 atoms): 316 to 968 s each on 4 vCPUs (AMD EPYC).", "r²SCAN saddle search and single point, in our DFT code, 7 runs (163 atoms): 275 to 633 s each on 8 vCPUs (AMD EPYC 9755, Intel Xeon).", "single points in HSE06, DD-PBE0, HISS, with the search for lower states, in our DFT code, 10 runs (163 atoms): 37 to 96 s each on one H100.", "HSE06 saddle search and single point, in our DFT code, 6 runs (163 atoms): 25 to 52 s each on one H100.", "r²SCAN relaxation and single point, in our DFT code, 5 runs (163 atoms): 156 to 319 s each on 8 vCPUs (AMD EPYC, AMD EPYC 9755, Intel Xeon).", "HSE06 relaxation and single point, in our DFT code, 5 runs (163 atoms): 21 to 28 s each on one H100.", "the whole cell's rough r²SCAN force constants, by finite differences, in our DFT code, 9 runs (163 atoms): 167 to 218 s each on one H100.", "rough r²SCAN relaxations of a search, in our DFT code, 6 runs (163 atoms): 136 to 1,763 s each on 4 vCPUs (AMD EPYC, Intel Xeon).", "single points in r²SCAN, HSE06, DD-PBE0, HISS, with the search for lower states, in our DFT code, 4 runs (163 atoms): 39 to 63 s each on one H100."]}